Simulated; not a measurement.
{"formula": "LaCe3O4Br4", "space_group": "Amm2", "property": "magnetic ground state among collinear orders", "method": {"name": "r²SCAN+rVV10", "program": "dft", "known_error": "On compounds of Ce, Yb and the actinides in our tests, it told rightly whether a magnet has a net moment or is an antiferromagnet in 29 of 41, and gave moments to 30 of 43 that have no magnetic order. Its competing phases and elements may have used any of our builds. Put on one zero, their energies agreed within 0.13 meV per atom in nine of ten, but about one magnetic run in fifty ended in another state."}, "notes": ["The moments are spins alone, and a site's is that within a sphere whose radius is about 0.4 of its atom's shortest bond.", "A label such as Ce1 counts that element's sites, in the structure's order.", "r²SCAN leaves the 4f electron of trivalent Ce at the Fermi level, which can make an insulator a metal. A partly filled 4f shell has several states in r²SCAN, and a calculation can end in one that is up to 0.1 eV per atom above the lowest.", "Beside the open 4f shell of trivalent Ce, Eu or Yb, the gap in r²SCAN+rVV10 usually opens at the 4f levels, and was 4 to 8 times too narrow in our tests on five oxides.", "The moment on Ce is the spin alone, without the orbital moment, which opposes the spin and is usually larger."], "caution": "Some of these results are doubtful; see the notes after them.", "values": {"magnetic_order": "ferromagnetic", "kind_of_order_is_decided_in_this_method": false, "net_moment_μB_per_formula_unit": 3.0, "magnetisation_T": 0.14, "site_moments_μB": {"Ce1": 0.93, "Ce2": 0.94}, "list_of_orders": [{"order": "spins opposed in none of the Ce1–Ce2 pairs at 3.74 Å, none of the Ce2–Ce2 pairs at 4.10 Å, none at 4.12 Å and all of the Ce1–Ce2 pairs at 5.83 Å", "energy_meV_per_magnetic_atom": -2.4}, {"order": "spins opposed in all of the Ce1–Ce2 pairs at 3.74 Å, none of the Ce2–Ce2 pairs at 4.10 Å, none at 4.12 Å and none of the Ce1–Ce2 pairs at 5.83 Å", "energy_meV_per_magnetic_atom": -1.4}, {"order": "spins opposed in half of the Ce1–Ce2 pairs at 3.74 Å, all of the Ce2–Ce2 pairs at 4.10 Å, none at 4.12 Å and half of the Ce1–Ce2 pairs at 5.83 Å", "energy_meV_per_magnetic_atom": -0.9}, {"order": "parallel spins", "energy_meV_per_magnetic_atom": 0}]}, "structure": {"cell": {"a": 4.099, "b": 8.223, "c": 14.813}, "sites": [["La", "2a", 0, 0, 0], ["Ce", "2a", 0, 0, 0.4961], ["Ce", "4e", 0.5, 0.2492, 0.8378], ["O", "2b", 0.5, 0, 0.4156], ["O", "2b", 0.5, 0, 0.9172], ["O", "4d", 0, 0.2489, 0.418], ["Br", "2a", 0, 0, 0.2365], ["Br", "2a", 0, 0, 0.7379], ["Br", "4e", 0.5, 0.2465, 0.5983]], "relaxed_in": "r²SCAN+rVV10", "starting_structure": "a guess, made by putting other elements into another crystal's structure, and relaxing or resizing it with learned potentials"}, "ground_state": {"method": "r²SCAN+rVV10", "program": "dft", "energy_above_hull_meV_per_atom": 0}, "notes_on_the_results": {"notes": ["By their coarse meshes of k-points, the list's energies can be several meV off.", "The crystal's strongest bonds, judged by their lengths, formed layers before its relaxation, and now form a three-dimensional network.", "The magnetic order is undecided, since the lowest states are too close to rank with confidence. One of them has opposed spins and no net moment, and the values are for another.", "This is the lowest state found from 18 collinear starts. The list's distances and energies, per Ce, are from rougher runs with fewer k-points, on the structure relaxed from parallel spins. With the two compared states relaxed and with the full k-points, the best other state lies 0.9 meV per Ce higher. The list leaves out further states, from −0.4 up."]}}